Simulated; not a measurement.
{"formula": "Hf2TiNi4Si4", "space_group": "Immm", "property": "Bader charges", "method": {"name": "r²SCAN, with Bader's analysis of the density", "program": "our DFT code", "known_error": "In our tests on over 100 crystals, our DFT code's and VASP's mean charges of an element differed by 0.01 e in the median, and by about 0.3 e at most, in perchlorates, where our DFT code's match a calculation with all the electrons."}, "notes": ["Sites are numbered by element in the order of the structure's list, and are given only where an element's atoms differ by 0.05 e or more.", "A Bader charge is not an oxidation state: in a salt it's usually smaller, and in an alloy it also counts how the atoms share the space.", "Our own script averages the atoms' charges, and gives any maximum of the density on a bond between two like atoms of a non-metal or metalloid to those atoms.", "Electrons between the atoms, as in an electride, count as an atom's unless the density has a maximum there.", "The values leave out spin–orbit coupling."], "values": {"mean_charges_e": {"Hf": 1.68, "Ti": 1.36, "Ni": -0.66, "Si": -0.52}, "charges_of_unlike_sites_e": {"Si1": -0.92, "Si2": -0.12}, "mean_basin_volumes_Å3": {"Hf": 12.6, "Ti": 10.9, "Ni": 12.8, "Si": 15.5}}, "structure": {"cell": {"a": 3.818, "b": 6.266, "c": 12.468}, "sites": [["Hf", "4i", 0, 0, 0.3738], ["Ti", "2b", 0, 0.5, 0.5], ["Ni", "8l", 0, 0.1998, 0.1771], ["Si", "4g", 0, 0.2994, 0], ["Si", "4j", 0.5, 0, 0.2102]], "relaxed_in": "r²SCAN", "starting_structure": "a calculated one from the Open Quantum Materials Database"}, "ground_state": {"method": "r²SCAN", "program": "our DFT code", "energy_above_hull_meV_per_atom": 16, "magnetic_order": "none"}, "run_times": {"this_property": ["Our DFT code, r²SCAN single point with Bader charges (11 atoms, 648 k-points): 64 s on 4 vCPUs (AMD EPYC)."]}}